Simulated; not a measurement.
{"formula": "MnInO3", "space_group": "P6_3cm", "property": "orbital make-up of the electronic states", "method": {"name": "r²SCAN+U (U = 1.7 eV on Mn), with Löwdin's projections of the states", "program": "our DFT code", "known_error": "In our tests on eleven compounds of Cr to Ni, VASP's U, which acts on other orbitals than our DFT code's, gave the d states 1 to 9 points more of the valence edge, in one made the lowest empty state another band's, and moved the d states' centre up by up to 0.4 eV and the anion's p down by up to 0.6 in the five where those were compared, while another choice of orbitals often changes a share by 10 to 60% of itself."}, "notes": ["Our DFT code projects the states on free atoms' orbitals, made orthogonal by Löwdin's method, and our own script averages over energy, so counts and shares are approximate.", "A shell's centre is the mean energy of the middle 80% of its filled states, over all its element's atoms, and its marks are the means around their 10% and 90% points. Its count includes its share of the bonds, so a formally empty shell has one too.", "What a shell has below the lowest energy that is counted, as in the 2s bands of N, O and F, is left out, so its count can be short.", "Energies are from the valence-band top, and states are counted down to −12 eV, or −17 for In 5s. A shell may have gaps between its marks, so its centre is a mean and needn't be a level. Weight in a distant band can pull a mark far out, and the centre too.", "The U lowers the filled states of the shell that it acts on and raises the empty ones, so these figures depend on its size.", "The shares of the highest filled and the lowest empty state are means over any states that are degenerate with them. Those within 0.3 eV can differ, since a flatter band nearby can outweigh that state.", "The rest of the states lies in shells that aren't named, such as most elements' outer s, or in no orbital, as between the atoms. Most metals' empty p shells aren't projected on, so their neighbours' counts and shares take in part of that weight.", "These states are calculated without spin–orbit coupling, which would split In 5p.", "The remaining notes are on the crystal's structure and ground state.", "In our tests on oxides, the gap in r²SCAN with a U missed measured ones by 0.5 eV on average, and was about as often too wide as too narrow.", "r²SCAN+U can choose the wrong magnetic order, or give one to a crystal that really has none."], "caution": "The crystal's structure or ground state is in some doubt; see the notes after the results.", "structure": {"cell": {"a": 5.912, "c": 11.479}, "sites": [["Mn", "6c", 0.3347, 0, 0], ["In", "2a", 0, 0, 0.2281], ["In", "4b", "1/3", "2/3", 0.2633], ["O", "2a", 0, 0, 0.0259], ["O", "4b", "1/3", "2/3", 0.4832], ["O", "6c", 0.3098, 0, 0.8348], ["O", "6c", 0.3589, 0, 0.1646]], "relaxed_in": "r²SCAN+U (U = 1.7 eV on Mn)", "starting_structure": "a calculated one from the Materials Project"}, "values": {"filled_shells": {"Mn 3d": {"electrons_per_atom": 4.9, "centre_eV": -3.32, "lower_mark_eV": -5.5, "upper_mark_eV": -0.7}, "In 5s": {"electrons_per_atom": 0.5, "centre_eV": -5.64, "lower_mark_eV": -6.5, "upper_mark_eV": -3.2}, "In 5p": {"electrons_per_atom": 0.7, "centre_eV": -4.03, "lower_mark_eV": -5.6, "upper_mark_eV": -1.9}, "O 2p": {"electrons_per_atom": 5.0, "centre_eV": -3.22, "lower_mark_eV": -5.6, "upper_mark_eV": -1.1}}, "shares_within_0.3_eV_of_the_valence_band_top_percent": {"O 2p": 50, "Mn 3d": 46, "the rest": 3}, "shares_within_0.3_eV_of_the_conduction_band_bottom_percent": {"Mn 3d": 56, "O 2p": 24, "In 5p": 3, "In 5s": 2, "the rest": 14}, "shares_of_the_highest_filled_state_percent": {"Mn 3d": 53, "O 2p": 43, "the rest": 3}, "shares_of_the_lowest_empty_state_percent": {"Mn 3d": 51, "O 2p": 20, "In 5p": 9, "In 5s": 1, "the rest": 19}, "other_spins_edge_below_the_valence_band_top_eV": 0.5, "other_spins_edge_above_the_conduction_band_bottom_eV": 0.61, "top_and_bottom_have_opposite_spins": false}, "ground_state": {"method": "r²SCAN+U", "program": "our DFT code", "energy_above_hull_meV_per_atom": 0, "magnetic_order": "ferrimagnetic", "kind_of_order_is_decided_in_this_method": false}, "notes_on_the_results": {"notes": ["The remaining notes are on the crystal's structure and ground state.", "The magnetic order is undecided, since the lowest states are too close to rank with confidence.", "The electrons with a U may settle in several states, and this is the lowest that a search found in this cell."]}, "run_times": {"this_property": ["Our DFT code, r²SCAN+U single point with density of states (30 atoms, 75 k-points, 605-point k-mesh for the density of states, spin-polarised): 4.4 min on 16 vCPUs (AMD EPYC)."]}}